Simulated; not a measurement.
{"formula": "FeRhPt2", "space_group": "Cmmm", "property": "orbital make-up of the electronic states", "method": {"name": "r²SCAN, with Löwdin's projections of the states", "program": "our DFT code", "known_error": "In our tests on 61 crystals, our DFT code and VASP agreed within 0.05 eV on a centre and 1 point on a share nine times in ten, but another choice of orbitals often changes a share by 10 to 60% of itself, and typically moves a centre by 0.1 eV, or by 0.3 for an early metal's d and 0.7 for a metal's p."}, "notes": ["Our DFT code projects the states on free atoms' orbitals, made orthogonal by Löwdin's method, and our own script averages over energy, so counts and shares are approximate.", "A shell's centre is the mean energy of the middle 80% of its filled states, over all its element's atoms, and its marks are the means around their 10% and 90% points. Its count includes its share of the bonds, so a formally empty shell has one too.", "Energies are from the Fermi level, and states are counted down to −12 eV. A shell may have gaps between its marks, so its centre is a mean and needn't be a level. Weight in a distant band can pull a mark far out, and the centre too.", "Densities of states are of both spins, and are converged to about 5%, except beside narrow peaks and in dips. Those at the Fermi level are averaged over about 0.1 eV, so beside a steep edge they take in its tail.", "The rest of the states lies in shells that aren't named, such as most elements' outer s, or in no orbital, as between the atoms. Most metals' empty p shells aren't projected on, so their neighbours' counts and shares take in part of that weight.", "These states are calculated without spin–orbit coupling, which would split Pt 5d.", "The remaining notes are on the crystal's structure and ground state.", "r²SCAN puts the magnetic metals Cr, Fe and Co too low in energy beside many of their compounds, so one that has been made can seem unstable, most of all where that element is among its competing phases.", "r²SCAN can give a metal moments that are too large, or that the real one lacks, and can choose the wrong order."], "structure": {"cell": {"a": 5.424, "b": 7.738, "c": 2.726}, "sites": [["Fe", "2a", 0, 0, 0], ["Rh", "2b", 0.5, 0, 0], ["Pt", "4f", 0.25, 0.25, 0.5]], "relaxed_in": "r²SCAN", "starting_structure": "a calculated one from the Alexandria database"}, "values": {"filled_shells": {"Fe 3d": {"electrons_per_atom": 6.4, "centre_eV": -3.73, "lower_mark_eV": -5.8, "upper_mark_eV": -1.1}, "Rh 4d": {"electrons_per_atom": 8.3, "centre_eV": -2.86, "lower_mark_eV": -5.8, "upper_mark_eV": -0.7}, "Pt 5d": {"electrons_per_atom": 8.9, "centre_eV": -3.82, "lower_mark_eV": -6.2, "upper_mark_eV": -1.2}}, "states_at_the_fermi_level_per_eV_per_atom": 0.83, "mean_states_per_eV_per_atom_in_ranges_from_the_fermi_level": {"−1.5 to 0 eV": 1.02, "−0.3 to 0 eV": 0.84, "0 to 0.3 eV": 0.81, "0 to 1.5 eV": 0.95}, "shares_at_the_fermi_level_percent": {"Rh 4d": 36, "Pt 5d": 34, "Fe 3d": 21, "the rest": 9}, "states_at_the_fermi_level_per_eV_per_atom_of_its_element": {"Fe 3d": 0.69, "Rh 4d": 1.2, "Pt 5d": 0.56}}, "ground_state": {"method": "r²SCAN", "program": "our DFT code", "energy_above_hull_meV_per_atom": 39, "magnetic_order": "ferromagnetic"}, "notes_on_the_results": {"notes": ["Within 1.5 eV of the Fermi level the density of states, per eV and atom and averaged over about 0.1 eV, is highest (1.61) at −1.30 eV. Within 1.5 eV of the Fermi level it is lowest (0.70) at −0.55 eV.", "The remaining notes are on the crystal's structure and ground state.", "The crystal lies 39 meV per atom above another structure of this formula, one from OQMD in space group P4/mmm."]}, "run_times": {"this_property": ["Our DFT code, r²SCAN single point with density of states, 2 runs (4 atoms, 5,400-point k-mesh for the density of states, spin-polarised): 33 s (832 k-points) and 46 s (2,880 k-points) on 16 vCPUs (AMD EPYC)."]}}